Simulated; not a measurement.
{"formula": "YN", "space_group": "Fm-3m", "property": "self-trapping of a carrier as a small polaron", "of": {"carrier": "electron"}, "method": {"name": "r²SCAN supercell at one k-point, searched from several distortions in PBEsol, with the carrier's self-interaction avoided by taking its energy from an orbital of the distorted, neutral cell and its forces from a run with a twentieth of it", "program": "VASP 6.6.1, with our DFT code for the permittivities", "known_error": "In 34 cases in oxides and halides, of which only three were free holes, it agreed with measurement on whether a carrier traps itself."}, "notes": ["A starting distortion around a single atom was calculated for Y, and for no other element."], "structure": {"cell": {"a": 4.896}, "sites": [["Y", "4a", 0, 0, 0], ["N", "4b", 0.5, 0.5, 0.5]], "relaxed_in": "r²SCAN", "starting_structure": "a measured one from the Crystallography Open Database"}, "values": {"trapping_energy_eV": 0.0}, "ground_state": {"method": "r²SCAN", "program": "our DFT code", "energy_above_hull_meV_per_atom": 0, "magnetic_order": "none"}, "notes_on_the_results": {"notes": ["The supercell has 54 atoms, and its images lie 10.4 Å apart. In that cell, at one mean-value k-point, away from Γ, VASP relaxed two starting distortions with PBEsol, in which none bound the electron, and then the likeliest of them with r²SCAN. In r²SCAN, at that k-point, the undistorted cell's lowest empty orbital is 84% on Y and 16% on N, counting only what lies within spheres about the atoms, which would miss much of it if it is s-like.", "No self-trapped electron was found. From the likeliest starting structure it spread too far to count as localised in both functionals, even when the forces that it exerts on the atoms were artificially increased. So the trapping energy is given as 0. A large polaron, wider than the cell, isn't ruled out.", "The remaining notes are on the crystal's structure and ground state.", "At its size, the gap in r²SCAN is typically 20 to 40% too narrow, by our tests, and can be under half the real one."]}, "run_times": {"this_property": ["Our DFT code, r²SCAN single point (2 atoms, 7×7×7 k-mesh): 4 s on 4 vCPUs (AMD EPYC).", "Our DFT code, r²SCAN DFPT Γ-point phonons, permittivity and Born charges with their ground state (2 atoms, 9×9×9 k-mesh, 15×15×15 k-mesh for the density and further k-points of its own for the field's response): 22 s on 4 vCPUs (Intel Xeon)."]}}